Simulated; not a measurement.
{"formula": "Ti6RhSe2", "space_group": "P-62m", "property": "relaxed structure and formation energy", "method": {"name": "r²SCAN", "program": "dft", "known_error": "On compounds other than oxides and halides in our tests, it missed measured formation enthalpies by 0.06 eV per atom and volumes by 1.6% on average. Its competing phases and elements may have used any of our builds. Put on one zero, their energies agreed within 0.13 meV per atom in nine of ten, but about one magnetic run in fifty ended in another state."}, "notes": ["A learned potential took the relaxation's first steps, and DFT finished it. No distortion of lower symmetry was looked for, except any that an order of spins or orbitals brings, so the crystal may be unstable against one.", "The hull is built from a list of measured and predicted phases of these elements, in the same method. Most of those were relaxed by a learned potential and then loosely by DFT, which in a few left the potential's cell as it was.", "In our tests the cohesive energies of 22 transition metals missed by 0.4 eV per atom on average, and a compound carries its elements' errors in proportion.", "The states at the Fermi level are averaged over about 0.1 eV.", "A label such as Ti1 counts that element's sites, in the structure's order.", "The formation energy is relative to ω-Ti (lower in r²SCAN than its usual form), fcc Rh and trigonal Se.", "Our list of phases has no other structure of this formula, so none was compared."], "structure": {"cell": {"a": 7.002, "c": 3.402}, "sites": [["Ti", "3f", 0.4163, 0, 0], ["Ti", "3g", 0.7416, 0, 0.5], ["Rh", "1a", 0, 0, 0], ["Se", "2d", "1/3", "2/3", 0.5]], "relaxed_in": "r²SCAN", "before_relaxation": {"source": "a calculated one from the Alexandria database", "space_group": "P-62m", "cell": {"a": 7.04, "c": 3.405}, "sites": [["Ti", "3f", 0.4151, 0, 0], ["Ti", "3g", 0.7404, 0, 0.5], ["Rh", "1a", 0, 0, 0], ["Se", "2d", "1/3", "2/3", 0.5]]}}, "values": {"formation_energy_eV_per_atom": -0.769, "energy_above_hull_meV_per_atom": 71, "cohesive_energy_eV_per_atom": 5.06, "band_gap_eV": 0.0, "states_at_fermi_level_per_eV_per_atom": 0.59, "unenhanced_sommerfeld_coefficient_mJ_per_K2_per_mol_of_atoms": 1.38, "density_g_per_cm3": 6.3, "volume_Å3_per_atom": 16.05, "magnetic_order": "none", "dimensions_of_bonding": 3, "is_polar": false, "nearest_neighbours_Å": {"Ti–Rh": 2.48, "Ti–Se": 2.64}, "neighbours": {"Ti1": "4 Se at 2.71 Å, 8 Ti (2 at 2.84, 4 at 3.06 and 2 at 3.40 Å) and 1 Rh at 2.92 Å", "Ti2": "2 Rh at 2.48 Å, 2 Se at 2.64 Å and 10 Ti at 2.84 to 3.40 Å", "Rh": "9 Ti (6 at 2.48 and 3 at 2.92 Å)", "Se": "9 Ti (3 at 2.64 and 6 at 2.71 Å)"}, "shortest_distances_of_other_pairs_Å": {"Rh–Rh": 3.4}, "lowest_mixture_of_other_formulas": [{"formula": "Ti2Se", "space_group": "Pnnm", "share_of_atoms": 0.667, "formation_energy_eV_per_atom": -0.927, "structure_is_from": "the Materials Project"}, {"formula": "Ti2Rh", "space_group": "I4/mmm", "share_of_atoms": 0.333, "formation_energy_eV_per_atom": -0.667, "structure_is_from": "the Materials Project"}], "energy_above_that_mixture_meV_per_atom": 71}, "notes_on_the_results": {"notes": ["Through its 4 Se, Ti1 shares edges with 8 Ti, and corners with 16 Ti (Ti–Se–Ti 70 to 141°). Through its 2 Se, Ti2 shares edges with 2 Ti, and corners with 12 Ti (Ti–Se–Ti 70 to 141°). That count leaves out Rh.", "No lower state came from starting with parallel or opposed spins."]}, "run_times": {"relaxation_and_ground_state": ["The learned potential PET-MAD, first guess at the structure, which DFT may not use (9 atoms): 13 s on 4 vCPUs (Intel Xeon).", "r²SCAN single point, 9 runs: from 8 s (9 atoms, 250 k-points, light settings) to 90 s (18 atoms, 5×5×5 k-mesh, spin-polarised, light settings) on 4 vCPUs (Intel Xeon), summing to 4.8 min.", "r²SCAN single point, 3 runs (18 atoms, 180 k-points, spin-polarised, light settings): 28 to 38 s each on 16 vCPUs (AMD EPYC), summing to 1.7 min.", "r²SCAN relaxation (9 atoms, 297 k-points, 6 steps): 50 s on 4 vCPUs (Intel Xeon).", "r²SCAN single point with band energies (9 atoms, 432 k-points, bands at 158 k-points): 9 s on 16 vCPUs (AMD EPYC).", "Together these used 53 vCPU-minutes."]}}